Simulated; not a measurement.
{"formula": "Am2Sn2O7", "space_group": "Fd-3m", "property": "electric field gradients and quadrupole couplings", "method": {"name": "r²SCAN", "program": "dft", "known_error": "In our tests on 74 crystals, none a known magnet or with a U, 83 quadrupole couplings lay typically 10% from the measured ones, but small ones can be far off, and in four salts with nearly degenerate d orbitals Fe's Mössbauer splittings were mostly 1.6 to 3 times too large."}, "notes": ["The gradients are for atoms at rest. Vzz is the tensor's principal value of largest size. A coupling is the size of eQVzz/h, for the isotope's tabulated quadrupole moment Q (Stone, IAEA, INDC(NDS)-0833, 2021). A site's number counts its element's sites in the structure's order.", "Spin–orbit coupling is left out, which can move the gradients at and beside Am and Sn. In our tests it moved some heavy elements' by next to nothing, and Bi's in Bi₂Se₃ by over half.", "The gradients are those of the magnetic state, whose order, uneven filling of the orbitals or slight distortion can give a site a gradient or an asymmetry that the structure's symmetry forbids. Where it makes a site's atoms differ, the largest is given. An NQR line leaves out the hyperfine field of that order, which would split it.", "The remaining notes are on the crystal's structure and ground state.", "Nearly all the compounds of Am from which the hull is built are copies of like elements' compounds, so a missing competing phase is likelier than usual.", "A partly filled 5f shell has several states in r²SCAN, and a calculation can end in one that is up to 0.1 eV per atom above the lowest, with another gap and another ranking of the magnetic orders. In our tests against measurement, r²SCAN bound trivalent americium too weakly, by about 0.8 eV for each Am atom, and tetravalent by 0.4. So it can make americium divalent where it really isn't.", "The ground state's moments on americium are the spins alone, without the orbital moments that spin–orbit coupling brings. In trivalent americium, the usual kind, the orbital moment cancels the spin, so americium may really have no moment.", "r²SCAN puts the filled 5f levels of americium too high and the empty ones too low, so the real gap may be much wider than r²SCAN's, as it was by 1.5 to 2 eV in our tests of three dioxides.", "The ground state's two gaps alone don't show whether spin–orbit coupling has inverted the bands.", "With spin–orbit coupling a gap in r²SCAN is usually too narrow, unless the bands are inverted, so it needn't be nearer the real one than the gap without.", "r²SCAN can choose the wrong magnetic order, or give one to a crystal that really has none."], "structure": {"origin_choice": 2, "cell": {"a": 10.571}, "sites": [["Am", "16c", 0, 0, 0], ["Sn", "16d", 0.5, 0.5, 0.5], ["O", "8a", 0.125, 0.125, 0.125], ["O", "48f", 0.4165, 0.125, 0.125]], "relaxed_in": "r²SCAN", "starting_structure": "a guess, made by putting other elements into another crystal's structure, with its cell estimated from like compounds, by learned potentials and a fit to DFT's volumes"}, "values": {"sites": {"Am": {"Vzz_1e21_V_per_m2": null}, "Sn": {"Vzz_1e21_V_per_m2": 7.61, "asymmetry": 0.0}, "O1": {"Vzz_1e21_V_per_m2": 0.0}, "O2": {"Vzz_1e21_V_per_m2": -5.65, "asymmetry": 0.49, "Vzz_axis": "along ⟨110⟩", "isotope": "17O", "quadrupole_coupling_size_MHz": 3.5, "highest_NQR_line_MHz": 1.0}}}, "ground_state": {"method": "r²SCAN", "program": "dft", "energy_above_hull_meV_per_atom": 0, "magnetic_order": "ferromagnetic"}, "notes_on_the_results": {"notes": ["In 10²¹ V/m², Vzz comes out as −28.5 (asymmetry 0.00) at Am. That isn't given as a value, since the f shell may be partly filled, and this calculation can't be relied on for which of its orbitals are filled.", "By Löwdin's projections, O2's p orbital along the axis of Vzz holds 1.77 electrons, and the two across it 1.63 each on average. These counts move charge from anions to cations, so they compare only between sites with like neighbours, and to about 0.03 electron. In our tests an imbalance of under 0.2 electron followed the gradient poorly."]}, "run_times": {"this_property": ["r²SCAN single point with electric field gradients (22 atoms, 128 k-points, spin-polarised): 72 s on 4 vCPUs (Intel Xeon).", "r²SCAN single point (22 atoms, 128 k-points, spin-polarised): 1.8 min on 4 vCPUs (Intel Xeon).", "Together these used 12 vCPU-minutes."]}}